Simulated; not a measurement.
{"step": "HfCp2Cl2* → HfCpCl2* + (Cp)*", "abbreviations": {"Cp": "cyclopentadienyl, C5H5"}, "face": "HfN(100)", "about": "Part of a network of reactions for the thermal atomic layer deposition of HfN on itself. The slab was cut from the crystal at rev-vdW-DF2's lattice (a = 4.529 Å), and is 6.9 Å thick, with its lowest 50% of atoms held and Hf and N outermost. In rev-vdW-DF2 it had the lowest surface energy of 6 endings with the film's own formula, of 6 low-index faces that aren't polar, each in its smallest cell. In rev-vdW-DF2's tests of this slab with Cl, CO and an adatom, a finer k-mesh than the energies' moved an energy of adsorption by up to 0.02 eV (1.1%), a wider cell (where the site was the same) by 0.01 eV (0.6%), and more held layers by 0.07 eV (3.0%), where the percentages are of those energies' mean size. Its low work function can bring the program's warning of density in the vacuum, but 7.5 Å more vacuum moved the energies of NH₃, NH₂ and Br by at most 0.001 eV (0.1% of their binding). Vibrations are taken on a rigid slab, so by the reduced mass the stretch of a bond to one of its N, other than H's, can be a quarter or more too low.", "method": "Plane-wave PAW DFT in our DFT code. rev-vdW-DF2 made the structures and vibrations, from starts that learned potentials proposed, and r²SCAN+rVV10, optB88-vdW and RPBE are single points on those structures. optB88-vdW is close kin to rev-vdW-DF2, so their agreement shows little, and RPBE has no dispersion, so it binds large fragments too weakly. A star marks what is adsorbed. Each fragment is alone in its cell on a clean face, where a film that grows is crowded and rough. Energies are electronic, with no zero-point energy unless they say so. The slab is Hf60N60, with its lowest 60 atoms held, in a cell of 1.54 nm² by 27.5 Å, with a dipole correction. Its k-mesh is 2×2 shifted for structures and 3×3 shifted for energies, which are extrapolated from a Gaussian smearing of 0.2 eV. Each energy had a search for lower electronic states. rev-vdW-DF2's also tested for a magnet, and the other methods have spin only where it found one. Wavenumbers are with the slab held still, so by the reduced mass the stretch of a bond to one of its atoms is too low, by up to about half where that atom is much the lighter. Reactants and products are each at their lowest found, and apart, from runs that aren't among those timed here. For a metal complex that any cycle doses, a whole silane, H2, O2, O3 and N2O, that is only among the forms in which it lands from the gas. Free molecules and solids were relaxed in rev-vdW-DF2 too, in cells and meshes of their own, and each method has one cutoff for them and the slab. Atoms count as bonded within 1.22 times the sum of their covalent radii plus 0.1 Å, and hollows of different stacking aren't told apart.", "search": "The learned potential PET-MAD began 32 scans, and refined the lowest. Another learned potential climbed from 32 copies of the lowest tops. DFT tried 2 of the lowest paths, and a lower one may exist. Moves between sites and conformers are taken to be faster than the step. One calculator jumped between all these structures, which is the likely cause of any warning on its trajectory's energy.", "known_errors": ["Against 15 barriers of small molecules on Ru, Rh, Ir and NiAl, derived from measurements (three are those of functionals that match molecular beams, one of them RPBE), the mean absolute error was 0.41 eV (46% of the mean size) in rev-vdW-DF2, 0.50 (55%) in r²SCAN+rVV10, 0.35 (39%) in optB88-vdW and 0.16 (18%) in RPBE. On average rev-vdW-DF2 put the 7 from the gas 0.56 eV (77%) too low, the 5 splittings on the surface 0.29 eV (31%) too low and the 3 recombinations 0.28 eV (22%) too high. In rev-vdW-DF2, 29 differences between them of over 0.2 eV (0.87 on average) were 58% off, and 86% had the right sign. So rev-vdW-DF2 missed our pass mark (0.2 eV and 25%, with differences under 50% off and 85% right in sign). RPBE met it. Trends between faces are barely tested. No measured case had a halogen, a precursor or a large ligand, or was on Mo or a silicide.", "In all 26 whole reactions that were checked against tabulated enthalpies (of metal halides, carbonyls and RuO₄), all four methods put the way from the gaseous precursor to the film too far uphill, by a mean 1.6 to 1.9 eV a molecule (47% to 57% of the mean size). Their spread doesn't show this error, and how it's shared among the steps is unknown.", "A random 162 steps were searched again on PET-MAD alone, about three times as hard and from another seed. In rev-vdW-DF2 its top was over 0.1 eV lower (about 14% of a typical barrier) in 24, and that much higher in 11. Only 10 of the lower ones were converged saddles that lead to the products, and those were at most 0.5 eV lower.", "As a test of the program alone, VASP made r²SCAN+rVV10 single points on the same structures for 1099 steps of smaller fragments without spin. Its barriers differed from our DFT code's by a mean 0.004 eV (0.6% of their mean size), and by at most 0.03."], "outcome": "The top is a saddle that was converged on DFT's forces, with a negative curvature along its mode. DFT relaxations from its two sides gave the structures before and after it. Those could stop at 0.05 eV/Å, so either may be a shelf and no true minimum. It's the highest point of a path of several stages, not all of which DFT followed. The reactants are still whole on both sides of this saddle, so it only changes how they're bound. A further search went on from there towards the products, and its top lies 1.04 eV lower in rev-vdW-DF2.", "top_above_the_reactants_eV": {"rev-vdW-DF2": 0.0, "r²SCAN+rVV10": 0.02, "optB88-vdW": 0.02, "RPBE": 1.12, "range": "1.12 eV, 386% of their mean size (0.02 eV without RPBE)"}, "top_above_the_free_molecule_eV": {"rev-vdW-DF2": -1.76, "r²SCAN+rVV10": -2.25, "optB88-vdW": -1.97, "RPBE": 0.52, "range": "2.77 eV, 170% of their mean size (0.49 eV without RPBE)", "signs": "differ, but only by RPBE's"}, "reaction_energy_eV": {"rev-vdW-DF2": -1.51, "r²SCAN+rVV10": -1.63, "optB88-vdW": -1.53, "RPBE": -0.56, "range": "1.07 eV, 82% of their mean size (0.12 eV without RPBE)", "signs": "agree"}, "rates": {"about": "By transition-state theory, at kT/h over the highest in free energy of the top and the two sides, with no tunnelling, diffusion or count of equivalent paths. Where two fragments meet, a constant is per site, and is to be multiplied by both coverages. The adsorbate's atoms vibrate harmonically on a rigid slab, with imaginary modes and those under 50 cm⁻¹ raised to that, which understates the entropy of what is loosely bound.", "°C": [200, 300, 400], "forward": {"rev-vdW-DF2_zero_point_change_to_the_top_eV": 0.0, "rev-vdW-DF2_prefactor_over_the_top_at_300_°C_per_s": "7.7e+11", "log10_rate_constant_per_s": {"rev-vdW-DF2": [11.9, 11.9, 11.9], "r²SCAN+rVV10": [11.7, 11.7, 11.8], "optB88-vdW": [11.6, 11.7, 11.7], "RPBE": [-0.1, 2.0, 3.5], "range": [12.0, 9.9, 8.4], "range_without_RPBE": [0.3, 0.2, 0.2]}}, "backward": {"rev-vdW-DF2_zero_point_change_to_the_top_eV": 0.08, "rev-vdW-DF2_prefactor_over_the_top_at_300_°C_per_s": "3.6e+11", "log10_rate_constant_per_s": {"rev-vdW-DF2": [-5.3, -2.4, -0.3], "r²SCAN+rVV10": [-6.8, -3.6, -1.4], "optB88-vdW": [-5.8, -2.8, -0.7], "RPBE": [-7.2, -4.0, -1.7], "range": [1.9, 1.6, 1.4], "range_without_RPBE": [1.5, 1.2, 1.1]}}, "from_the_gas": {"about": "Of an ideal gas that is trapped at every collision, and then either leaves or takes this step, on 15 sites a nm².", "collisions_per_site_and_s_at_10_Pa": [4100.0, 3800.0, 3500.0], "log10_chance_per_collision": {"rev-vdW-DF2": [0.0, 0.0, 0.0], "r²SCAN+rVV10": [0.0, 0.0, 0.0], "optB88-vdW": [0.0, 0.0, 0.0], "RPBE": [-11.5, -10.4, -9.6], "range": [11.5, 10.4, 9.6], "range_without_RPBE": [0.0, 0.0, 0.0]}}}, "in_rev-vdW-DF2": {"apart": {"HfCp2Cl2*": "Cl to 1 Hf (×2)", "HfCpCl2*": "Hf to 4 Hf and 1 N; Cl to 1 Hf (×2)", "(Cp)*": "C to 1 Hf (×2)"}, "along_the_path": {"before": {"eV_against_the_top_on_the_structures_mesh": -0.01, "parting_Hf1–C16_Å": 2.52, "bonded": "Hf to 4 Hf and 1 N; C to 1 Hf (×2); H to 1 Hf (×2); Cl to 1 Hf (×2)"}, "top": {"eV_against_the_top_on_the_structures_mesh": 0.0, "parting_Hf1–C16_Å": 2.54, "bonded": "Hf to 4 Hf and 1 N; C to 1 Hf (×2); H to 1 Hf; Cl to 1 Hf (×2)"}, "after": {"eV_against_the_top_on_the_structures_mesh": -0.56, "parting_Hf1–C16_Å": 2.55, "bonded": "Hf to 4 Hf and 1 N; C to 1 Hf (×2); H to 1 Hf; Cl to 1 Hf (×2)"}}, "at_the_top": {"bonds_to_the_slab_Å": {"Hf1–N(s)": [2.32], "Hf1–Hf(s)": [3.42, 3.42, 3.43, 3.51], "C2–Hf(s)": [2.76], "C12–Hf(s)": [2.73], "H13–Hf(s)": [2.3], "Cl22–Hf(s)": [2.52], "Cl23–Hf(s)": [2.52]}, "own_bonds_Å": {"Hf1–C4": 2.69, "C2–C4": 1.42, "Hf1–C6": 2.46, "C4–C6": 1.42, "Hf1–C8": 2.62, "C6–C8": 1.43, "C2–C10": 1.42, "C8–C10": 1.41, "Hf1–C12": 2.56, "Hf1–C14": 2.56, "C12–C14": 1.43, "Hf1–C16": 2.54, "C14–C16": 1.41, "Hf1–C18": 2.59, "C16–C18": 1.43, "Hf1–C20": 2.61, "C12–C20": 1.43, "C18–C20": 1.41, "Hf1–Cl22": 2.78, "Hf1–Cl23": 2.76}, "bader_charge_e": -0.72, "bader_charges_e": {"Hf1": 1.92, "C2": -0.26, "C4": -0.16, "C6": -0.19, "C8": -0.15, "C10": -0.06, "C12": -0.32, "C14": -0.15, "C16": -0.14, "C18": -0.13, "C20": -0.11, "Cl22": -0.72, "Cl23": -0.73}, "work_function_eV": {"clean": 2.87, "with_it": 2.9}, "d_band_centre_of_the_bonded_atoms_when_clean_eV": 1.44, "largest_move_of_a_slab_atom_Å": 0.22, "wavenumbers_cm-1": "50i 46 52 57 66 80 94 101 124 150 156 161 170 191 215 218 243 248 260 271 276 575 583 589 593 754 759 773 778 804 816 824 827 831 849 857 879 891 915 994 1002 1009 1015 1049 1051 1055 1060 1120 1124 1238 1244 1352 1355 1361 1365 1416 1419 1423 1430 2937 3024 3132 3137 3145 3147 3152 3156 3159 3176", "structure_Å": "Hf1 0.00 0.00 2.54; C2 2.61 -1.40 2.65; H3 3.38 -1.73 1.94; C4 1.49 -2.18 3.05; H5 1.16 -3.11 2.59; C6 0.92 -1.57 4.20; H7 0.12 -1.99 4.80; C8 1.70 -0.40 4.50; H9 1.55 0.26 5.34; C10 2.74 -0.32 3.55; H11 3.48 0.47 3.49; C12 -2.25 1.21 2.63; H13 -3.04 1.43 1.90; C14 -1.28 2.15 3.10; H15 -0.97 3.05 2.58; C16 -0.75 1.66 4.31; H17 0.03 2.13 4.90; C18 -1.44 0.45 4.64; H19 -1.29 -0.15 5.53; C20 -2.37 0.19 3.62; H21 -3.06 -0.65 3.57; Cl22 -1.47 -2.36 2.47; Cl23 1.63 2.22 2.47; Hf(s) 2.04 -1.22 -0.05; Hf(s) -1.11 -2.01 0.00; Hf(s) -1.89 1.13 -0.07; Hf(s) 1.26 1.92 -0.01; N(s) 0.09 -0.04 0.22"}}, "notes": ["HfCp2Cl2* is taken as it lands from the gas, with no full bond from its Hf to the slab. A form with one may be much lower, and may be the one in which it lands on another face.", "Whatever has over nine atoms other than H is in a wider cell than the rest. Each energy is taken against its own cell's clean slab."], "run_times": ["a search for a fragment's poses with the learned potential PET-MAD (143 atoms): 1,351 s on 16 vCPUs (AMD EPYC).", "a search for a step's saddles with the learned potential PET-MAD, 2 runs (143 atoms): 2,159 to 2,828 s each on 16 vCPUs (AMD EPYC, Intel Xeon).", "rev-vdW-DF2 search for a saddle and its ends in our DFT code, with the learned potential PET-MAD choosing the steps, 3 runs (143 atoms): 1,746 to 4,854 s each on 16 vCPUs (AMD EPYC, Intel Xeon).", "rev-vdW-DF2 relaxation of a slab in our DFT code (120 atoms): 125 s on 16 vCPUs (AMD EPYC).", "a run of our DFT code that needed more memory, 2 runs (120 to 143 atoms): 254 to 345 s each on 16 vCPUs (AMD EPYC).", "rev-vdW-DF2 single point on a slab in our DFT code, with a search for lower electronic states, 2 runs (120 to 143 atoms): 599 to 1,102 s each on 32 vCPUs (AMD EPYC, Intel Xeon).", "r²SCAN+rVV10 single point on a slab in our DFT code, with a search for lower electronic states, 2 runs (120 to 143 atoms): 680 to 994 s each on 16 vCPUs (AMD EPYC, Intel Xeon).", "optB88-vdW single point on a slab in our DFT code, with a search for lower electronic states, 2 runs (120 to 143 atoms): 238 to 323 s each on 16 vCPUs (AMD EPYC, Intel Xeon).", "RPBE single point on a slab in our DFT code, with a search for lower electronic states, 2 runs (120 to 143 atoms): 213 to 226 s each on 16 vCPUs (AMD EPYC, Intel Xeon).", "rev-vdW-DF2 single point on a slab in our DFT code, with a search for lower electronic states (120 atoms): 122 s on 16 vCPUs (AMD EPYC).", "searches for saddles and their ends with a learned potential, and not DFT (143 atoms): 14 s on one shared H100.", "rev-vdW-DF2 force constants of an adsorbate by finite differences in our DFT code, 4 runs (143 atoms): 1,648 to 2,242 s each on 16 vCPUs (AMD EPYC)."]}